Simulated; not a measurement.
{"film": "amorphous InGaZnO₄ of low density (5.24 g/cm³)", "defect": "an oxygen vacancy", "method": "Plane-wave PAW DFT in VASP 6.6.1, with the potentials In_d, Ga_d_GW, Zn, O and H, at 450 eV, in a periodic amorphous cell of about 72 metal atoms, made self-consistent at the one k-point (¼, ¼, ¼). Each run begins with a rough one in PBEsol, which in a charged cell gives a BRMIX warning, as it starts from neutral atoms. Every run is a single point at a structure that r²SCAN relaxed in our DFT code, in a cell that a learned potential had quenched. A defect's structure is a minimum from a search about one site. It needn't be the lowest there, nor its charge the stable one. The cell has one defect for about 100 O, and a uniform background cancels any charge. Its O are matched to the perfect film's by the least movement, which also names any vacant site, and a distance from the defect is from the nearest of that site and its H. r²SCAN and LAK are meta-GGAs, and HSE06 is a screened hybrid. A hyperfine coupling, as ESR or ENDOR sees it, is between the cell's one unpaired electron and a nucleus, with the atoms at rest, scalar relativity and no spin–orbit coupling. It has an isotropic (Fermi contact) part and a dipolar one, and its principal values include both. The core's polarisation is included for O, and left out for the metals. The nuclear g-factors are 5.586 for ¹H, −0.758 for ¹⁷O, 1.231 for ¹¹⁵In, 1.344 for ⁶⁹Ga and 0.350 for ⁶⁷Zn, from PySCF's table. An atom's spin is that within its own sphere, so the atoms' spins add up to less than one, and H's small sphere holds only about 37% of a neutral H atom's. The spread is the share of the atoms over which the spin lies, by the participation ratio of their spins' sizes. The pattern's standard deviation is that in field of all the ESR lines together, resolved splittings included, from the couplings of all the cell's In, Ga and H, taken as those isotopes, over all directions, at a g of 2 and in a much greater field. It isn't one line's width, and where one nucleus gives most of it, ESR may see separate lines. In, Ga and Zn count as bonded to O within 2.65, 2.35 and 2.5 Å, and to H within 2.45, 2.2 and 2.25, and H to O within 1.3.", "film's_making": "The film is modelled by 8 cubic, periodic and stoichiometric cells of 168 atoms, with no surface and no hydrogen of their own. A learned potential cooled each from a melt, at 10 K/ps from 1,900 to 700 K, in a swollen box that it then released, which left it less dense, with wider voids. r²SCAN relaxed the cells to zero pressure, though a cube keeps a shear stress of about 1 GPa, and aged them: it put a vacancy (neutral, and +2) or a proton at each O, or a hydride beside each metal atom, relaxed, undid that and relaxed again, and kept any form that was over 0.04 eV lower with no O–O or metal–metal bond. A wider search can still find lower ones. A sputtered or ALD film isn't made so, and its structure may differ.", "known_errors": "Such a form is almost never the stable one, and many sites have none. Of about 2,100, 99% lay over the mean of the two neighbouring charges in HSE06, and a neutral H atom by 1.7 to 3.2 eV. In eight small radicals in r²SCAN, each element's largest principal values were on average within 3% of those of PySCF with all electrons. In another, whose spin lies in a p orbital of O, r²SCAN's isotropic part there was 50% too large, and HSE06's 4%. At a Zn with spin in its d shell, the core's term that is left out can exceed the isotropic coupling. In six defects' cells in r²SCAN, four k-points moved the largest isotropic coupling by at most 3%, though in three the gap closed, so a larger cell, which wasn't tried, might not hold the electron so. LAK's and HSE06's values are at r²SCAN's structure, and would differ at their own. No second code has repeated a film.", "lab_check": "Against the largest principal values at ten nuclei, of interstitial Zn in ZnSe, H in CaF₂, muonium in MgO and the radicals ZnH, GaO and InO, HSE06's median miss was 5%, with eight within 30%, which passes our bars of 15% and three quarters. r²SCAN's was 5%, and LAK's 6%. But the only Ga and In among them, in GaO and InO, were 46 and 68% too small in HSE06, 30 and 44% in r²SCAN, and 10 and 12% in LAK. We found no measured coupling of a vacancy, or in a film.", "series": "Hyperfine couplings: oxygen vacancies in amorphous InGaZnO₄ of low density (5.24 g/cm³)", "cell": {"name": "cell 3, site 144", "atoms_with_no_defect": "In24 Ga24 Zn24 O96", "side_Å": 13.47, "film's_density_g/cm³": 5.24}, "charge": "+1", "metals_about_the_vacant_site_in_the_perfect_film": "In2Zn2", "atoms_within_4_Å_of_the_defect_or_described_below,_by_their_numbers_in_this_cell,_xyz_in_Å": "the vacant site: 0.00 0.00 0.00; In 20: 0.21 -0.49 2.13; Zn 59: 0.72 2.31 0.12; In 19: 2.31 -0.83 -0.03; Zn 54: -1.73 0.98 -1.62; O 119: -2.56 0.79 0.25; O 96: 0.19 1.72 2.10; O 162: 2.39 1.31 -0.29; O 131: -0.81 2.48 -0.98; O 147: 1.66 -2.08 1.72; O 128: -2.50 -2.21 0.47; O 114: -1.33 -1.30 3.13; O 103: 2.83 -1.28 -1.94; Ga 41: -3.57 -0.71 0.69; O 164: 1.89 0.12 3.44; O 85: -2.61 0.18 -3.02; In 14: -1.42 2.85 2.90; In 7: 3.30 2.03 -2.09", "electrons": "one more than O²⁻, OH⁻, H⁻ and H₂ need", "spin's_spread": {"r²SCAN": 0.054, "LAK": 0.052, "HSE06": 0.046}, "atom_with_the_most_spin_in_its_sphere": {"r²SCAN": "In 20", "LAK": "In 20", "HSE06": "In 20"}, "nuclei,_which_are_any_H_and_the_atoms_with_the_most_spin_or_contact_density": [{"nucleus": "¹¹⁵In of atom 20", "neighbours": "O at 2.00, 2.18, 2.21 and 2.22 Å; nearest metal In at 3.03 Å", "from_the_defect_Å": 2.19, "in_the_perfect_film": "O at 2.02, 2.18, 2.20, 2.21 and 2.24 Å; nearest metal Ga at 3.07 Å", "moved_from_there_Å": 0.23, "spin_in_s,_p_and_d": {"r²SCAN": "0.077 0.051 0.005", "LAK": "0.079 0.056 0.002", "HSE06": "0.090 0.052 0.006"}, "isotropic_coupling_MHz": {"r²SCAN": 2370, "LAK": 2298, "HSE06": 2552}, "principal_values_MHz": {"r²SCAN": [2310, 2315, 2485], "LAK": [2232, 2240, 2421], "HSE06": [2487, 2493, 2675]}}, {"nucleus": "¹⁷O of atom 147", "neighbours_(and_how_many_O_each_metal_has)": "Ga at 2.00 Å (4 O), Ga at 2.01 Å (5 O), In at 2.18 Å (4 O), In at 2.24 Å (4 O)", "from_the_defect_Å": 3.16, "in_the_perfect_film": "Ga at 2.02 Å (5 O), Ga at 2.08 Å (4 O), In at 2.14 Å (4 O), In at 2.24 Å (5 O)", "moved_from_there_Å": 0.41, "spin_in_s,_p_and_d": {"r²SCAN": "0.015 0.109 0.000", "LAK": "0.015 0.112 0.000", "HSE06": "0.016 0.110 0.000"}, "isotropic_coupling_MHz": {"r²SCAN": -133, "LAK": -137, "HSE06": -141}, "principal_values_MHz": {"r²SCAN": [-110, -111, -176], "LAK": [-117, -117, -177], "HSE06": [-118, -119, -187]}}, {"nucleus": "¹¹⁵In of atom 19", "neighbours": "O at 2.03, 2.16, 2.21 and 2.24 Å; nearest metal In at 3.03 Å", "from_the_defect_Å": 2.46, "in_the_perfect_film": "O at 1.99, 2.11, 2.12 and 2.14 Å; nearest metal In at 3.11 Å", "moved_from_there_Å": 0.52, "spin_in_s,_p_and_d": {"r²SCAN": "0.058 0.035 0.007", "LAK": "0.059 0.038 0.005", "HSE06": "0.066 0.035 0.008"}, "isotropic_coupling_MHz": {"r²SCAN": 1807, "LAK": 1725, "HSE06": 1874}, "principal_values_MHz": {"r²SCAN": [1762, 1767, 1892], "LAK": [1674, 1681, 1819], "HSE06": [1825, 1830, 1965]}}, {"nucleus": "¹⁷O of atom 162", "neighbours_(and_how_many_O_each_metal_has)": "Zn at 1.99 Å (4 O), In at 2.14 Å (4 O), In at 2.16 Å (4 O), In at 2.38 Å (6 O)", "from_the_defect_Å": 2.74, "in_the_perfect_film": "Zn at 2.10 Å (5 O), In at 2.11 Å (4 O), In at 2.21 Å (5 O), In at 2.29 Å (6 O)", "moved_from_there_Å": 0.14, "spin_in_s,_p_and_d": {"r²SCAN": "0.007 0.043 0.000", "LAK": "0.007 0.046 0.000", "HSE06": "0.008 0.041 0.000"}, "isotropic_coupling_MHz": {"r²SCAN": -63.8, "LAK": -63.3, "HSE06": -65.8}, "principal_values_MHz": {"r²SCAN": [-55.3, -55.5, -80.5], "LAK": [-54.9, -55.2, -79.9], "HSE06": [-57.2, -57.5, -82.8]}}, {"nucleus": "¹¹⁵In of atom 7", "neighbours": "O at 1.99, 2.05, 2.10 and 2.14 Å; nearest metal In at 3.16 Å", "from_the_defect_Å": 4.4, "in_the_perfect_film": "O at 2.06, 2.08, 2.12, 2.21 and 2.29 Å; nearest metal In at 3.01 Å", "moved_from_there_Å": 0.38, "spin_in_s,_p_and_d": {"r²SCAN": "0.003 0.002 0.001", "LAK": "0.002 0.001 0.001", "HSE06": "0.003 0.002 0.001"}, "isotropic_coupling_MHz": {"r²SCAN": 83.9, "LAK": 68.6, "HSE06": 70.0}, "principal_values_MHz": {"r²SCAN": [81.2, 81.8, 88.7], "LAK": [66.0, 66.5, 73.4], "HSE06": [67.2, 67.7, 75.1]}}, {"nucleus": "¹¹⁵In of atom 14", "neighbours": "O at 2.00, 2.06, 2.12 and 2.12 Å; nearest metal Ga at 3.11 Å", "from_the_defect_Å": 4.31, "in_the_perfect_film": "O at 2.05, 2.11, 2.12, 2.16 and 2.28 Å; nearest metal Ga at 3.16 Å", "moved_from_there_Å": 0.23, "spin_in_s,_p_and_d": {"r²SCAN": "0.003 0.002 0.001", "LAK": "0.002 0.002 0.000", "HSE06": "0.003 0.002 0.000"}, "isotropic_coupling_MHz": {"r²SCAN": 85.7, "LAK": 68.5, "HSE06": 80.0}, "principal_values_MHz": {"r²SCAN": [82.7, 82.9, 91.6], "LAK": [65.5, 65.7, 74.2], "HSE06": [76.8, 77.0, 86.3]}}], "ESR_pattern's_standard_deviation_mT": {"whole": {"r²SCAN": 306.3, "LAK": 295.2, "HSE06": 325.2}, "without_the_nucleus_that_adds_most": {"r²SCAN": 186.0, "LAK": 177.4, "HSE06": 192.7}}, "run_times": ["r²SCAN single point with spin, and hyperfine couplings, in VASP (167 atoms): 2,878 s on 16 vCPUs (Intel Xeon).", "LAK single point with spin, and hyperfine couplings, in VASP (167 atoms): 2,931 s on 16 vCPUs (AMD EPYC).", "HSE06 single point with spin, and hyperfine couplings, in VASP (167 atoms): 3,059 s on 32 vCPUs (Intel Xeon)."]}